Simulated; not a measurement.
{"material": "amorphous Si₀.₉B₀.₁O₁.₉₅ on InAs", "family": "amorphous insulators on silicon, germanium and other cubic channels", "design": {"channel": "InAs", "host": "Si", "guest": "B", "share": 0.1, "nitrogen": 0}, "what": "one periodic stack of amorphous Si₀.₉B₀.₁O₁.₉₅ and InAs(001), with two interfaces", "formula": "In48As40B6O127Si53", "method": "A stack is periodic, with two abrupt interfaces on InAs(001), and has no native oxide, interlayer, hydrogen or fixed charge. Both of the channel's faces end in In. The insulator has just enough extra anions to take the electrons of the faces' cut bonds. The insulator was melted and quenched between the faces by the learned potential PET-MAD, with every mass set to 25 u, under restraints that keep the channel whole, its back bonds free of anions, the anions apart and the film unpolarised. Then r²SCAN relaxed it for up to about eight steps at one k-point, with the channel's inner planes held, and lined up the two sides by the potentials at their atoms. The insulator's edges are medians over 6 cells of the glass alone, which PET-MAD quenched and r²SCAN relaxed. They are from PBE0 with 1/ε∞ of exact exchange, in one snapshot of PET-MAD's zero-point and 300 K vibrations. The channel's edges are HSE06's at r²SCAN's lattice, with the valence edge raised as spin–orbit coupling raises r²SCAN's. The code is our DFT code, but for the channel's lattice and spin–orbit shift and the glass's ε∞, which are VASP's.", "check_against_measurements": {"summary": "This method failed its check, against internal photoemission from one group on 12 channels and photoemission from seven groups on silicon. Between channels, a change in the insulator's conduction edge over the channel's valence edge was 0.68 eV off (root mean square), where 0.5 was allowed and predicting no change gives 0.70. A change of insulator was 0.69 eV off for electrons, against 0.64, and 0.87 for holes, against 0.92. Without silica, both were about twice as far off as predicting no change. Against internal photoemission, the conduction edges of insulators other than silica lay 0.5 eV too low on silicon, on average, and 0.5 eV too high on germanium. Barriers for holes were 0.7 eV too high on average, and Al₂O₃'s and HfO₂'s on silicon 0.9 to 2.3 eV too high. Nine of the alloy channels weren't compared, SiGe among them. The channel's gap, which the barrier for electrons subtracts, is unchecked, as are the density, the permittivity and the bonds.", "properties": {}}, "caveats": ["The potential feels no long-range field, and it sets where the ions near the interface end up, and so the interface's dipole. Melting eight pairs again in r²SCAN moved their mean barriers by up to 0.7 eV, and the standard errors leave that out.", "A stack has a gap if r²SCAN gives it over 0.3 eV at its one k-point. The others are averaged in, and the mean is unsound if they are the majority.", "By our own rule, a cell is partly crystallised if its cations' strongest Bragg peak is over half a perfect crystal's. Glassy ones have 0.15 to 0.4 of it, and some lie between.", "The hybrid's gaps of these glasses can miss those of real films by about 2 eV either way. Silica's is 9.9 eV against a measured 8.9 (Afanas'ev and Stesmans, 2000)."], "this_stack": {"electron_barrier_ev": 4.358, "hole_barrier_ev": 5.426, "r2scan_gap_at_one_k_point_ev": 1.125}, "mean_of_all_stacks": {"electron_barrier_ev": 5.255, "hole_barrier_ev": 4.529, "percent_with_a_gap": 80.0}, "partly_crystallised": false, "strongest_bragg_peak_of_the_cations": 0.15, "mean_atom_of_the_channel_faces": {"bonds_to_insulator_anions": 2.125, "bonds_to_insulator_cations": 0.062, "bonds_along_the_face": 0.0, "share_with_under_four_bonds": 0.062}, "largest_force_left_ev_angstrom": 0.112, "quench_ps": 13.8, "structure_from_learned_potential": {"lattice_angstrom": [[12.219, 0.0, 0.0], [0.0, 12.219, 0.0], [0.0, 0.0, 35.682]], "sites_fractional": [["In", 0.9661, 0.0019, 0.4194], ["In", 0.248, 0.2651, 0.4232], ["In", 0.0255, 0.5537, 0.4335], ["In", 0.2446, 0.7537, 0.4251], ["In", 0.4865, 0.9603, 0.4144], ["In", 0.7593, 0.2617, 0.4386], ["In", 0.4668, 0.4915, 0.4295], ["In", 0.8282, 0.7556, 0.4417], ["As", 0.1221, 0.3922, 0.3849], ["As", 0.38, 0.1289, 0.3856], ["As", 0.1256, 0.8902, 0.3844], ["As", 0.3756, 0.6318, 0.3828], ["As", 0.6213, 0.3776, 0.3916], ["As", 0.8659, 0.1499, 0.3815], ["As", 0.6469, 0.8582, 0.3844], ["As", 0.8838, 0.6323, 0.3843], ["In", 0.0096, 0.2605, 0.3416], ["In", 0.2539, 0.0057, 0.3417], ["In", 0.0064, 0.7566, 0.3419], ["In", 0.2523, 0.5029, 0.3414], ["In", 0.5068, 0.2538, 0.3432], ["In", 0.7469, 0.0022, 0.3419], ["In", 0.5073, 0.754, 0.3413], ["In", 0.7496, 0.5014, 0.3451], ["As", 0.125, 0.125, 0.2996], ["As", 0.375, 0.375, 0.2996], ["As", 0.125, 0.625, 0.2996], ["As", 0.375, 0.875, 0.2996], ["As", 0.625, 0.125, 0.2996], ["As", 0.875, 0.375, 0.2996], ["As", 0.625, 0.625, 0.2996], ["As", 0.875, 0.875, 0.2996], ["In", 0.0, 0.0, 0.2568], ["In", 0.25, 0.25, 0.2568], ["In", 0.0, 0.5, 0.2568], ["In", 0.25, 0.75, 0.2568], ["In", 0.5, 0.0, 0.2568], ["In", 0.75, 0.25, 0.2568], ["In", 0.5, 0.5, 0.2568], ["In", 0.75, 0.75, 0.2568], ["As", 0.125, 0.375, 0.214], ["As", 0.375, 0.125, 0.214], ["As", 0.125, 0.875, 0.214], ["As", 0.375, 0.625, 0.214], ["As", 0.625, 0.375, 0.214], ["As", 0.875, 0.125, 0.214], ["As", 0.625, 0.875, 0.214], ["As", 0.875, 0.625, 0.214], ["In", 0.0, 0.25, 0.1712], ["In", 0.25, 0.0, 0.1712], ["In", 0.0, 0.75, 0.1712], ["In", 0.25, 0.5, 0.1712], ["In", 0.5, 0.25, 0.1712], ["In", 0.75, 0.0, 0.1712], ["In", 0.5, 0.75, 0.1712], ["In", 0.75, 0.5, 0.1712], ["As", 0.125, 0.125, 0.1284], ["As", 0.375, 0.375, 0.1284], ["As", 0.125, 0.625, 0.1284], ["As", 0.375, 0.875, 0.1284], ["As", 0.625, 0.125, 0.1284], ["As", 0.875, 0.375, 0.1284], ["As", 0.625, 0.625, 0.1284], ["As", 0.875, 0.875, 0.1284], ["In", 0.9948, 0.0084, 0.0857], ["In", 0.2497, 0.2492, 0.0826], ["In", 0.0048, 0.4981, 0.0871], ["In", 0.2489, 0.7526, 0.089], ["In", 0.491, 0.0109, 0.0837], ["In", 0.74, 0.2563, 0.0889], ["In", 0.4944, 0.5068, 0.0865], ["In", 0.7506, 0.7469, 0.0871], ["As", 0.117, 0.3862, 0.0368], ["As", 0.3714, 0.1322, 0.0366], ["As", 0.1446, 0.8949, 0.0498], ["As", 0.3609, 0.6262, 0.0445], ["As", 0.6219, 0.3797, 0.0446], ["As", 0.8532, 0.1311, 0.0468], ["As", 0.6186, 0.8683, 0.0461], ["As", 0.8866, 0.629, 0.0469], ["In", 0.965, 0.2643, 0.0035], ["In", 0.2529, 0.9882, 0.9899], ["In", 0.0064, 0.781, 0.013], ["In", 0.2053, 0.5519, 0.9978], ["In", 0.4639, 0.312, 0.9998], ["In", 0.7626, 0.9712, 0.0068], ["In", 0.4607, 0.7792, 0.0063], ["In", 0.7585, 0.4978, 0.007], ["O", 0.1898, 0.1562, 0.4621], ["O", 0.0624, 0.9362, 0.8538], ["O", 0.0268, 0.6041, 0.7904], ["O", 0.588, 0.3441, 0.7602], ["Si", 0.7504, 0.063, 0.6276], ["Si", 0.5669, 0.0716, 0.8264], ["Si", 0.2754, 0.2018, 0.7601], ["O", 0.8946, 0.4569, 0.6662], ["O", 0.2252, 0.2238, 0.6523], ["O", 0.3442, 0.2603, 0.8927], ["O", 0.1776, 0.7607, 0.8417], ["O", 0.7314, 0.5348, 0.7033], ["B", 0.222, 0.7951, 0.8082], ["O", 0.302, 0.5828, 0.954], ["O", 0.8024, 0.9591, 0.8807], ["O", 0.6594, 0.5802, 0.8053], ["O", 0.625, 0.3687, 0.8363], ["Si", 0.4904, 0.7809, 0.549], ["Si", 0.9021, 0.5885, 0.517], ["Si", 0.7884, 0.0061, 0.8388], ["Si", 0.2465, 0.0352, 0.8918], ["O", 0.5833, 0.6787, 0.6822], ["O", 0.9094, 0.6785, 0.608], ["Si", 0.5446, 0.9204, 0.6195], ["O", 0.7058, 0.3464, 0.6669], ["Si", 0.8786, 0.31, 0.7654], ["Si", 0.9418, 0.9264, 0.6055], ["O", 0.1041, 0.5072, 0.6568], ["O", 0.8257, 0.1314, 0.468], ["O", 0.2987, 0.0841, 0.9303], ["O", 0.0536, 0.316, 0.6833], ["Si", 0.0131, 0.4109, 0.6539], ["Si", 0.6576, 0.3902, 0.8792], ["Si", 0.7879, 0.0171, 0.9217], ["O", 0.0509, 0.5731, 0.91], ["O", 0.3958, 0.8463, 0.5255], ["O", 0.0388, 0.3441, 0.5376], ["Si", 0.7879, 0.655, 0.9432], ["O", 0.6174, 0.5176, 0.5242], ["Si", 0.0659, 0.4545, 0.891], ["O", 0.0369, 0.1147, 0.8279], ["O", 0.5467, 0.1081, 0.8698], ["Si", 0.6804, 0.2163, 0.5635], ["Si", 0.7099, 0.4243, 0.5199], ["O", 0.4002, 0.2311, 0.7469], ["O", 0.4671, 0.028, 0.6182], ["O", 0.1502, 0.6483, 0.4519], ["O", 0.3051, 0.2503, 0.5157], ["Si", 0.419, 0.534, 0.9425], ["O", 0.7166, 0.1192, 0.6678], ["O", 0.0048, 0.6813, 0.6781], ["O", 0.649, 0.9453, 0.7374], ["Si", 0.4036, 0.9283, 0.4902], ["O", 0.6022, 0.1781, 0.8031], ["O", 0.8681, 0.8493, 0.5786], ["O", 0.0715, 0.7792, 0.9061], ["Si", 0.4651, 0.3477, 0.7442], ["O", 0.5879, 0.7902, 0.791], ["O", 0.3307, 0.2767, 0.9664], ["O", 0.1137, 0.9498, 0.9581], ["O", 0.4163, 0.4408, 0.5258], ["O", 0.2341, 0.3021, 0.7864], ["Si", 0.7092, 0.6646, 0.6966], ["Si", 0.146, 0.6147, 0.7705], ["O", 0.6801, 0.7888, 0.4648], ["O", 0.1936, 0.3269, 0.5881], ["O", 0.7749, 0.3142, 0.7924], ["O", 0.6269, 0.5144, 0.889], ["O", 0.8298, 0.5307, 0.9343], ["O", 0.8466, 0.5301, 0.8195], ["O", 0.8621, 0.6897, 0.543], ["Si", 0.491, 0.5507, 0.5175], ["Si", 0.3327, 0.0094, 0.8122], ["O", 0.8733, 0.0339, 0.6192], ["Si", 0.8211, 0.0695, 0.5074], ["Si", 0.2486, 0.1354, 0.5016], ["O", 0.128, 0.093, 0.8855], ["O", 0.7658, 0.7118, 0.8297], ["O", 0.3639, 0.2035, 0.5967], ["Si", 0.321, 0.3777, 0.5023], ["O", 0.2228, 0.6868, 0.6675], ["O", 0.9609, 0.8579, 0.6437], ["O", 0.0897, 0.6728, 0.9745], ["Si", 0.1185, 0.6165, 0.6823], ["O", 0.9312, 0.9301, 0.9951], ["O", 0.3134, 0.0595, 0.8537], ["O", 0.8264, 0.4829, 0.5263], ["O", 0.557, 0.7028, 0.8593], ["O", 0.8772, 0.9791, 0.8049], ["O", 0.9119, 0.0495, 0.9351], ["O", 0.4042, 0.7485, 0.6676], ["Si", 0.6669, 0.2332, 0.6504], ["O", 0.4946, 0.1594, 0.9393], ["O", 0.3467, 0.0438, 0.4994], ["Si", 0.3667, 0.2006, 0.9325], ["Si", 0.5936, 0.6396, 0.8978], ["Si", 0.3622, 0.4309, 0.678], ["O", 0.7045, 0.7006, 0.9118], ["O", 0.7588, 0.1451, 0.5388], ["Si", 0.9175, 0.733, 0.6498], ["Si", 0.3144, 0.3871, 0.8831], ["O", 0.2166, 0.5209, 0.7908], ["O", 0.2033, 0.7336, 0.7769], ["Si", 0.1788, 0.2774, 0.6907], ["O", 0.3312, 0.4101, 0.8394], ["B", 0.5151, 0.7596, 0.6696], ["O", 0.1359, 0.5911, 0.7263], ["O", 0.7295, 0.1941, 0.6081], ["Si", 0.649, 0.8777, 0.4949], ["Si", 0.9711, 0.4978, 0.8095], ["O", 0.4711, 0.5897, 0.4753], ["Si", 0.0455, 0.0721, 0.553], ["O", 0.7448, 0.9614, 0.5064], ["Si", 0.0768, 0.4417, 0.5092], ["O", 0.7971, 0.7208, 0.6688], ["Si", 0.653, 0.8319, 0.7542], ["O", 0.4688, 0.3866, 0.7007], ["Si", 0.9205, 0.1085, 0.8066], ["O", 0.6672, 0.9735, 0.6116], ["Si", 0.8586, 0.403, 0.9281], ["O", 0.1608, 0.0854, 0.5316], ["O", 0.998, 0.3659, 0.612], ["O", 0.355, 0.3878, 0.6352], ["O", 0.3618, 0.8775, 0.4502], ["O", 0.7277, 0.9427, 0.9522], ["Si", 0.6311, 0.7039, 0.8219], ["O", 0.7154, 0.7265, 0.7372], ["O", 0.3995, 0.4351, 0.77], ["O", 0.3752, 0.8841, 0.9773], ["Si", 0.065, 0.3042, 0.5791], ["Si", 0.6464, 0.3013, 0.7983], ["O", 0.0462, 0.1296, 0.9854], ["B", 0.7659, 0.6034, 0.8169], ["Si", 0.5896, 0.1709, 0.9069], ["B", 0.8802, 0.7373, 0.5762], ["O", 0.7827, 0.3659, 0.8932], ["O", 0.5366, 0.9502, 0.4805], ["O", 0.2739, 0.0866, 0.7815], ["Si", 0.4811, 0.1538, 0.6052], ["Si", 0.2837, 0.2875, 0.6176], ["O", 0.0261, 0.4196, 0.4687], ["O", 0.6877, 0.3439, 0.5567], ["O", 0.9695, 0.3961, 0.7802], ["O", 0.4006, 0.4635, 0.9044], ["Si", 0.0033, 0.0164, 0.9671], ["O", 0.6648, 0.9823, 0.8261], ["O", 0.466, 0.6512, 0.5473], ["O", 0.558, 0.1674, 0.5682], ["O", 0.5887, 0.3026, 0.9033], ["O", 0.2095, 0.4449, 0.5091], ["O", 0.0319, 0.459, 0.8474], ["O", 0.4984, 0.6387, 0.9294], ["O", 0.2402, 0.9036, 0.8944], ["O", 0.9167, 0.8899, 0.4548], ["O", 0.3532, 0.3735, 0.457], ["O", 0.7223, 0.6467, 0.982], ["O", 0.047, 0.9692, 0.5826], ["B", 0.0723, 0.048, 0.856], ["O", 0.9054, 0.7196, 0.944], ["O", 0.8231, 0.1377, 0.8376], ["O", 0.4637, 0.012, 0.8076], ["Si", 0.7913, 0.4221, 0.6913], ["O", 0.3685, 0.5616, 0.6787], ["O", 0.9837, 0.3775, 0.9156], ["Si", 0.1375, 0.843, 0.8747], ["O", 0.0275, 0.5549, 0.5272], ["O", 0.925, 0.185, 0.7696], ["O", 0.5575, 0.8591, 0.6592], ["O", 0.4963, 0.8284, 0.5916], ["Si", 0.2939, 0.417, 0.7965], ["O", 0.8363, 0.3443, 0.7242], ["O", 0.481, 0.4659, 0.9749], ["O", 0.1888, 0.4111, 0.8955], ["O", 0.8945, 0.6247, 0.4736], ["O", 0.7104, 0.1277, 0.9179], ["B", 0.3318, 0.6641, 0.6711], ["O", 0.54, 0.2243, 0.6394], ["O", 0.0301, 0.1772, 0.5803], ["O", 0.6079, 0.8159, 0.5326], ["O", 0.2847, 0.8876, 0.8064], ["O", 0.7029, 0.3539, 0.4823], ["O", 0.8432, 0.3565, 0.9714], ["O", 0.9435, 0.0525, 0.5247], ["Si", 0.0316, 0.6835, 0.9331], ["O", 0.2554, 0.3838, 0.7004], ["O", 0.191, 0.1926, 0.7249]]}, "structure_after_r2scan": {"lattice_angstrom": [[12.219, 0.0, 0.0], [0.0, 12.219, 0.0], [0.0, 0.0, 35.682]], "sites_fractional": [["In", 0.9638, 0.9997, 0.426], ["In", 0.2483, 0.244, 0.4229], ["In", 0.0269, 0.5322, 0.4334], ["In", 0.2403, 0.7417, 0.4235], ["In", 0.4852, 0.9509, 0.4127], ["In", 0.7791, 0.2408, 0.4389], ["In", 0.4659, 0.4756, 0.4272], ["In", 0.8426, 0.738, 0.4434], ["As", 0.1251, 0.3792, 0.3858], ["As", 0.3831, 0.12, 0.3842], ["As", 0.1223, 0.8879, 0.387], ["As", 0.3755, 0.6228, 0.3826], ["As", 0.6272, 0.3661, 0.393], ["As", 0.8693, 0.137, 0.3812], ["As", 0.6461, 0.8487, 0.3846], ["As", 0.8879, 0.6208, 0.3843], ["In", 0.0076, 0.2574, 0.3414], ["In", 0.2489, 0.9996, 0.342], ["In", 0.0052, 0.7551, 0.3431], ["In", 0.2488, 0.4982, 0.3417], ["In", 0.5076, 0.2541, 0.3433], ["In", 0.7399, 0.9942, 0.3418], ["In", 0.5033, 0.7501, 0.3412], ["In", 0.7448, 0.4971, 0.3459], ["As", 0.125, 0.125, 0.2996], ["As", 0.375, 0.375, 0.2996], ["As", 0.125, 0.625, 0.2996], ["As", 0.375, 0.875, 0.2996], ["As", 0.625, 0.125, 0.2996], ["As", 0.875, 0.375, 0.2996], ["As", 0.625, 0.625, 0.2996], ["As", 0.875, 0.875, 0.2996], ["In", 0.0, 0.0, 0.2568], ["In", 0.25, 0.25, 0.2568], ["In", 0.0, 0.5, 0.2568], ["In", 0.25, 0.75, 0.2568], ["In", 0.5, 0.0, 0.2568], ["In", 0.75, 0.25, 0.2568], ["In", 0.5, 0.5, 0.2568], ["In", 0.75, 0.75, 0.2568], ["As", 0.125, 0.375, 0.214], ["As", 0.375, 0.125, 0.214], ["As", 0.125, 0.875, 0.214], ["As", 0.375, 0.625, 0.214], ["As", 0.625, 0.375, 0.214], ["As", 0.875, 0.125, 0.214], ["As", 0.625, 0.875, 0.214], ["As", 0.875, 0.625, 0.214], ["In", 0.0, 0.25, 0.1712], ["In", 0.25, 0.0, 0.1712], ["In", 0.0, 0.75, 0.1712], ["In", 0.25, 0.5, 0.1712], ["In", 0.5, 0.25, 0.1712], ["In", 0.75, 0.0, 0.1712], ["In", 0.5, 0.75, 0.1712], ["In", 0.75, 0.5, 0.1712], ["As", 0.125, 0.125, 0.1284], ["As", 0.375, 0.375, 0.1284], ["As", 0.125, 0.625, 0.1284], ["As", 0.375, 0.875, 0.1284], ["As", 0.625, 0.125, 0.1284], ["As", 0.875, 0.375, 0.1284], ["As", 0.625, 0.625, 0.1284], ["As", 0.875, 0.875, 0.1284], ["In", 0.9931, 0.0088, 0.0853], ["In", 0.2487, 0.2482, 0.0828], ["In", 0.0043, 0.4975, 0.0857], ["In", 0.2511, 0.7501, 0.0882], ["In", 0.4913, 0.0096, 0.0846], ["In", 0.7433, 0.2528, 0.0878], ["In", 0.4995, 0.5012, 0.0853], ["In", 0.7518, 0.7446, 0.0866], ["As", 0.1149, 0.3792, 0.0347], ["As", 0.362, 0.1196, 0.0374], ["As", 0.141, 0.892, 0.0492], ["As", 0.3596, 0.619, 0.0435], ["As", 0.6189, 0.367, 0.0427], ["As", 0.8511, 0.1245, 0.0435], ["As", 0.6164, 0.8653, 0.0455], ["As", 0.8829, 0.6258, 0.044], ["In", 0.9682, 0.251, 0.9993], ["In", 0.243, 0.9687, 0.9873], ["In", 0.0072, 0.7765, 0.0104], ["In", 0.2055, 0.5447, 0.9961], ["In", 0.4514, 0.2923, 0.0014], ["In", 0.7568, 0.9624, 0.0031], ["In", 0.4593, 0.7726, 0.0066], ["In", 0.7683, 0.4734, 0.0069], ["O", 0.1903, 0.1317, 0.4617], ["O", 0.055, 0.9017, 0.8513], ["O", 0.0292, 0.5796, 0.7846], ["O", 0.5864, 0.3195, 0.76], ["Si", 0.7577, 0.033, 0.6268], ["Si", 0.5698, 0.0409, 0.8188], ["Si", 0.2716, 0.1798, 0.7606], ["O", 0.8983, 0.4245, 0.665], ["O", 0.234, 0.1906, 0.651], ["O", 0.3435, 0.2232, 0.8889], ["O", 0.1782, 0.7345, 0.8359], ["O", 0.7369, 0.5067, 0.7024], ["B", 0.2234, 0.7705, 0.803], ["O", 0.2897, 0.5654, 0.9487], ["O", 0.791, 0.9165, 0.8763], ["O", 0.6533, 0.5421, 0.8048], ["O", 0.6107, 0.3206, 0.8366], ["Si", 0.4973, 0.7542, 0.5459], ["Si", 0.9071, 0.5609, 0.5179], ["Si", 0.7816, 0.9658, 0.8347], ["Si", 0.2426, 0.9961, 0.8905], ["O", 0.5899, 0.6455, 0.6773], ["O", 0.9155, 0.6496, 0.6111], ["Si", 0.5529, 0.8922, 0.6168], ["O", 0.713, 0.3125, 0.6689], ["Si", 0.8795, 0.2884, 0.7684], ["Si", 0.9532, 0.8975, 0.6074], ["O", 0.1071, 0.4785, 0.655], ["O", 0.8513, 0.1033, 0.4687], ["O", 0.2873, 0.0515, 0.929], ["O", 0.0591, 0.2838, 0.6796], ["Si", 0.017, 0.3817, 0.6519], ["Si", 0.647, 0.3498, 0.8789], ["Si", 0.7833, 0.9781, 0.9171], ["O", 0.063, 0.5286, 0.9202], ["O", 0.4019, 0.818, 0.5223], ["O", 0.0449, 0.311, 0.5359], ["Si", 0.789, 0.6158, 0.9336], ["O", 0.6203, 0.4857, 0.5202], ["Si", 0.0676, 0.4283, 0.8904], ["O", 0.0296, 0.0811, 0.8259], ["O", 0.5542, 0.0844, 0.8612], ["Si", 0.6903, 0.1899, 0.5631], ["Si", 0.7152, 0.3949, 0.5197], ["O", 0.3982, 0.2058, 0.7484], ["O", 0.4761, 0.0002, 0.6169], ["O", 0.1492, 0.6318, 0.4501], ["O", 0.3104, 0.2252, 0.5139], ["Si", 0.4057, 0.5079, 0.9417], ["O", 0.7202, 0.0863, 0.667], ["O", 0.0132, 0.6513, 0.6803], ["O", 0.6017, 0.9016, 0.7345], ["Si", 0.4088, 0.9057, 0.4885], ["O", 0.6154, 0.1411, 0.7941], ["O", 0.882, 0.8196, 0.5801], ["O", 0.0636, 0.7288, 0.8977], ["Si", 0.4641, 0.3213, 0.7438], ["O", 0.5555, 0.7416, 0.7881], ["O", 0.3405, 0.2399, 0.962], ["O", 0.1037, 0.9242, 0.9555], ["O", 0.4174, 0.4171, 0.5243], ["O", 0.2287, 0.2855, 0.784], ["Si", 0.7107, 0.6358, 0.6961], ["Si", 0.1526, 0.5876, 0.7683], ["O", 0.6894, 0.7766, 0.461], ["O", 0.199, 0.2959, 0.5872], ["O", 0.7728, 0.2974, 0.7938], ["O", 0.6184, 0.4751, 0.8876], ["O", 0.8383, 0.5057, 0.9144], ["O", 0.8476, 0.5201, 0.8153], ["O", 0.8706, 0.6584, 0.5459], ["Si", 0.4947, 0.5244, 0.5155], ["Si", 0.3316, 0.9834, 0.8107], ["O", 0.8813, 0.0043, 0.62], ["Si", 0.8335, 0.0424, 0.5084], ["Si", 0.2518, 0.1104, 0.5008], ["O", 0.1287, 0.0583, 0.8812], ["O", 0.7449, 0.6914, 0.8238], ["O", 0.3722, 0.1741, 0.5946], ["Si", 0.3243, 0.3527, 0.5004], ["O", 0.2288, 0.6551, 0.6657], ["O", 0.9699, 0.8296, 0.646], ["O", 0.0905, 0.6677, 0.9732], ["Si", 0.1264, 0.5844, 0.6817], ["O", 0.9246, 0.9219, 0.9929], ["O", 0.3213, 0.0143, 0.8546], ["O", 0.8298, 0.4558, 0.5261], ["O", 0.5409, 0.6587, 0.8572], ["O", 0.8726, 0.9468, 0.8007], ["O", 0.9084, 0.0142, 0.9273], ["O", 0.4107, 0.716, 0.6629], ["Si", 0.6733, 0.2023, 0.6504], ["O", 0.4881, 0.1019, 0.9309], ["O", 0.3502, 0.0196, 0.4989], ["Si", 0.3678, 0.1609, 0.9284], ["Si", 0.586, 0.6014, 0.896], ["Si", 0.3668, 0.3999, 0.6762], ["O", 0.6982, 0.6678, 0.9054], ["O", 0.7738, 0.1253, 0.5382], ["Si", 0.9251, 0.7054, 0.6527], ["Si", 0.3146, 0.3512, 0.8812], ["O", 0.2218, 0.5023, 0.7932], ["O", 0.2073, 0.7085, 0.7715], ["Si", 0.1837, 0.246, 0.6887], ["O", 0.3405, 0.3782, 0.8378], ["B", 0.5216, 0.7273, 0.6652], ["O", 0.1512, 0.5528, 0.7247], ["O", 0.7384, 0.166, 0.6081], ["Si", 0.6537, 0.8582, 0.4929], ["Si", 0.9724, 0.4838, 0.8091], ["O", 0.4724, 0.5687, 0.4742], ["Si", 0.0545, 0.0421, 0.5547], ["O", 0.7462, 0.9436, 0.5063], ["Si", 0.078, 0.4113, 0.5078], ["O", 0.8057, 0.6964, 0.6724], ["Si", 0.6208, 0.7914, 0.7525], ["O", 0.4708, 0.3541, 0.6997], ["Si", 0.9129, 0.0764, 0.8052], ["O", 0.6761, 0.9449, 0.6091], ["Si", 0.8575, 0.3763, 0.9204], ["O", 0.1665, 0.0599, 0.5317], ["O", 0.002, 0.3415, 0.6094], ["O", 0.3613, 0.3566, 0.6333], ["O", 0.3658, 0.8615, 0.4479], ["O", 0.7285, 0.9074, 0.9498], ["Si", 0.6116, 0.6642, 0.8194], ["O", 0.7001, 0.6957, 0.7369], ["O", 0.397, 0.4128, 0.7672], ["O", 0.3722, 0.8726, 0.9761], ["Si", 0.0703, 0.2753, 0.5779], ["Si", 0.6455, 0.2695, 0.7969], ["O", 0.0372, 0.1165, 0.9756], ["B", 0.7579, 0.5811, 0.8136], ["Si", 0.5861, 0.1315, 0.9021], ["B", 0.8898, 0.707, 0.5788], ["O", 0.773, 0.3228, 0.8906], ["O", 0.5411, 0.9307, 0.4798], ["O", 0.2654, 0.0703, 0.7852], ["Si", 0.4897, 0.1255, 0.6037], ["Si", 0.2905, 0.2555, 0.6161], ["O", 0.0223, 0.3935, 0.4678], ["O", 0.6918, 0.3182, 0.5573], ["O", 0.9717, 0.3694, 0.7855], ["O", 0.3936, 0.427, 0.9056], ["Si", 0.9957, 0.9977, 0.9618], ["O", 0.6597, 0.9424, 0.8192], ["O", 0.475, 0.6242, 0.5459], ["O", 0.5692, 0.1372, 0.5672], ["O", 0.5805, 0.2643, 0.9048], ["O", 0.2102, 0.4161, 0.5062], ["O", 0.0323, 0.4686, 0.8489], ["O", 0.4938, 0.6037, 0.9281], ["O", 0.2287, 0.8652, 0.8935], ["O", 0.9268, 0.8732, 0.4577], ["O", 0.3562, 0.3515, 0.4553], ["O", 0.7213, 0.5898, 0.9706], ["O", 0.0596, 0.9414, 0.5853], ["B", 0.068, 0.0134, 0.8531], ["O", 0.9027, 0.684, 0.9406], ["O", 0.8135, 0.0988, 0.8359], ["O", 0.4598, 0.9905, 0.8016], ["Si", 0.7976, 0.3935, 0.6919], ["O", 0.3747, 0.5304, 0.6764], ["O", 0.9794, 0.3409, 0.9067], ["Si", 0.1309, 0.8065, 0.8706], ["O", 0.032, 0.5235, 0.5272], ["O", 0.9178, 0.1605, 0.7702], ["O", 0.5658, 0.8262, 0.6554], ["O", 0.5037, 0.8042, 0.588], ["Si", 0.2959, 0.3947, 0.796], ["O", 0.8457, 0.3249, 0.7264], ["O", 0.4514, 0.4471, 0.9785], ["O", 0.1863, 0.3735, 0.8896], ["O", 0.8986, 0.6018, 0.475], ["O", 0.7059, 0.088, 0.9134], ["B", 0.338, 0.6325, 0.6682], ["O", 0.5476, 0.1968, 0.6379], ["O", 0.0354, 0.1485, 0.581], ["O", 0.6144, 0.7878, 0.5289], ["O", 0.2831, 0.8643, 0.8008], ["O", 0.7136, 0.3169, 0.4837], ["O", 0.8488, 0.3502, 0.9659], ["O", 0.951, 0.0165, 0.5278], ["Si", 0.0315, 0.6521, 0.9323], ["O", 0.2586, 0.3535, 0.6977], ["O", 0.193, 0.1649, 0.724]]}, "definitions": "The barrier for holes is the channel's valence edge less the insulator's, and that for electrons is the insulator's conduction edge less the channel's. By our own rule, the glass's valence edge passes over one filled level for every 20 anions, which in oxides usually puts it 0.2 to 0.7 eV under the highest, and with nitrogen can put it further. Its conduction edge passes over up to as many empty levels that are spread over fewer than ten atoms.", "run_times": ["r²SCAN and HSE06 on the channel's crystal in our DFT code (8 atoms): 52 s on 16 vCPUs (AMD EPYC).", "melt, quench and vibrations of the glass with PET-MAD, 6 runs (118 atoms): 2,269 to 2,342 s each on 4 vCPUs (AMD EPYC).", "r²SCAN relaxation of the glass in our DFT code, 6 runs (118 atoms): 123 to 298 s each on 16 vCPUs (AMD EPYC).", "levels of the glass in our DFT code, once with HSE06 and twice with dielectric-dependent PBE0, 6 runs (118 atoms): 240 to 403 s each on 16 vCPUs (AMD EPYC, Intel Xeon).", "melt and quench of the insulator on the channel with PET-MAD, 10 runs (274 atoms): 779 to 1,994 s each on 16 vCPUs (AMD EPYC, Intel Xeon).", "r²SCAN relaxation of the stack in our DFT code, 10 runs (274 atoms): 338 to 673 s each on 16 vCPUs (AMD EPYC, Intel Xeon)."]}